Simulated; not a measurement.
{"formula": "LaNiCu2Zn", "space_group": "Imm2", "property": "Bader charges", "method": {"name": "r²SCAN, with Bader's analysis of the density", "program": "our DFT code", "known_error": "In our tests on over 100 crystals, our DFT code's and VASP's mean charges of an element differed by 0.01 e in the median, and by about 0.3 e at most, in perchlorates, where our DFT code's match a calculation with all the electrons."}, "notes": ["Sites are numbered by element in the order of the structure's list, and are given only where an element's atoms differ by 0.05 e or more.", "A Bader charge is not an oxidation state: in a salt it's usually smaller, and in an alloy it also counts how the atoms share the space.", "Our own script averages the atoms' charges, and gives any maximum of the density on a bond between two like atoms of a non-metal or metalloid to those atoms.", "Electrons between the atoms, as in an electride, count as an atom's unless the density has a maximum there."], "structure": {"cell": {"a": 3.959, "b": 4.006, "c": 10.67}, "sites": [["La", "2a", 0, 0, 0], ["Ni", "2a", 0, 0, 0.3936], ["Cu", "2a", 0, 0, 0.6216], ["Cu", "2b", 0, 0.5, 0.2596], ["Zn", "2b", 0, 0.5, 0.7578]], "relaxed_in": "r²SCAN", "starting_structure": "a calculated one from the Alexandria database"}, "values": {"mean_charges_e": {"La": 1.47, "Ni": -0.64, "Cu": -0.39, "Zn": -0.04}, "charges_of_unlike_sites_e": {"Cu1": -0.52, "Cu2": -0.27}, "mean_basin_volumes_Å3": {"La": 21.3, "Ni": 16.2, "Cu": 15.9, "Zn": 15.4}}, "ground_state": {"method": "r²SCAN", "program": "our DFT code", "energy_above_hull_meV_per_atom": 67, "magnetic_order": "none"}, "run_times": {"this_property": ["Our DFT code, r²SCAN single point with Bader charges (5 atoms, 1,125 k-points): 41 s on 4 vCPUs (AMD EPYC)."]}}